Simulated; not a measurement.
{"material": "amorphous SiO₂/largely crystalline HfO₂ with an oxide layer of 50% Sn and 50% Ti, at 10.9×10¹⁴ cations/cm²", "family": "thinner and thicker dipole layers between amorphous silica and largely crystalline hafnia", "design": {"dopant": "Ti", "codopant": "Sn", "share": 50, "cations": 12}, "added_cations_1e14_per_cm2": {"Sn": 5.44, "Ti": 5.44}, "method": "Learned potentials made this structure. NEP89 quenched the two films, and PET-MAD relaxed them, and then, with every mass set to 25 u, melted the middle of the stack at 5000 K, held it at 3200 K for 4.5 ps, cooled it to 1400 K in 9 ps and then to 100 K, and relaxed it. r²SCAN at 500 eV (PAW, Γ point, dipole correction) then relaxed it for up to 12 steps, towards 0.12 eV/Å. Atoms tagged 0 stayed where the potentials put them, and those tagged 2 moved as one body. The undoped stacks' and crystalline oxides' values were calculated beforehand in the DFT code, with the same PAW files. A threshold shift is the vacuum step of a blank, which is the same stack with a layer of HfO₂, less this stack's. The blank's layer has as many cations as this one. What HSE06 adds to the blank is taken from a blank with eight. No cell was tested for whether bonds still join the silica to the hafnia.", "check_against_measurements": "At this dose the method failed its check. With La, Al and Y, mean shifts from the blank were 0.37 V off, where predicting no shift gives 0.29, though the three came out in the measured order. From the stack with no layer, which wasn't the check's zero, they were 0.20 V off. The measured values were interpolated or scaled from other doses, and the other elements and quantities are unchecked at this one. No measured shift was compared for Sn. Measured with Ti alone, in other stacks: about +0.25 V for 1 nm of its oxide (Maeng et al., Applied Physics Letters 96, 082905, 2010).", "limits": "There is no silicon channel, gate metal or fixed charge, and the layer was put at the interface by hand. The potentials have no explicit long-range electrostatics. PET-MAD's energies favour large dipoles more than r²SCAN's do, so it probably exaggerates differences between layers. The slab's free faces can set its gap. The melt's height is fixed by an assumed volume for each oxide, which the added thickness mostly repeats.", "note": "This is one small glass. Its step scatters from glass to glass by 0.6 to 1.2 V, depending on the layer, so only the mean of many is a prediction. A state's shares are as the DFT code divides it among the atoms, and another division would give other shares.", "zero_of_the_shifts": "The blank only adds HfO₂ to HfO₂, which should shift nothing, yet its vacuum step lies 0.41 ± 0.05 V from that of the stack with no layer, for an unknown cause. So the zero of these shifts is unsure by about that much, and those from the blank were mostly more negative than the measured ones. This layer's mean shift is negative from the blank and positive from the stack with no layer, so the calculation doesn't show which way it moves a threshold.", "threshold_shift_of_all_cells_V": {"mean": -0.137, "standard_error": 0.065, "cells": 120, "mean_from_the_stack_with_no_layer": 0.294}, "r2SCAN": {"vacuum_step_hafnia_less_silica_eV": -2.55, "slab_gap_eV": 3.256, "highest_filled_state_shares": {"Si": 0.04, "O": 0.96, "Hf": 0.0, "Ti": 0.0, "Sn": 0.0}, "lowest_empty_state_shares": {"Si": 0.0, "O": 0.19, "Hf": 0.02, "Ti": 0.77, "Sn": 0.01}, "threshold_shift_V": 0.435, "largest_force_left_eV_per_angstrom": 0.079, "dopants": {"Sn": {"effective_coordination_number": 5.04, "oxygen_bond_angstrom": 2.019, "share_of_its_oxygens_on_Si": 0.43, "share_of_its_oxygens_on_Hf": 0.47}, "Ti": {"effective_coordination_number": 4.08, "oxygen_bond_angstrom": 1.846, "share_of_its_oxygens_on_Si": 0.28, "share_of_its_oxygens_on_Hf": 0.44}}, "Si_O_Si_bridges": 39, "oxygens_on_one_Si": 18, "O_O_bonds": 0}, "structure_from_the_learned_potentials": {"cell_angstrom": [10.5, 10.5, 31.0], "elements": "Si O Si O Si O Si Si O O O Si O Si O O O Si O O O O Si O Si O O O O Si O O O O O O Si Si Si Si Si O O O O O Si O O O O O O O O O Si O O O Si Si O O O Si O Si O O Si Si O O Hf Hf O O Hf O Hf O O O O Hf Hf O Hf O Hf O O Hf O O O O O Hf O Hf O O O O Hf O O O O Hf O O Hf O O Hf Hf O O Hf O Hf Hf O Hf O O O Hf O O O Hf O O O O O O Hf Hf O O O O O Ti Sn Ti O Sn O O O Ti O O O O Sn O O O O O O O Ti Sn O O Ti O Ti Sn O Sn O", "tags": "010100001111110111111101100110010010111010000111100000100001010011010010121221122121122112221112211121211111221211112211122212121221221222121222111111111111111111111111111111111111", "positions_angstrom": [[3.743, 9.258, 7.567], [4.973, 4.171, 10.95], [0.996, 9.025, 6.725], [3.991, 1.711, 11.245], [5.669, 6.847, 7.733], [3.729, 0.395, 7.78], [1.188, 6.043, 6.406], [9.689, 3.949, 6.175], [7.017, 10.155, 12.121], [2.678, 7.643, 12.666], [9.364, 3.884, 12.878], [8.723, 1.048, 9.599], [1.182, 7.596, 10.575], [1.394, 3.98, 11.047], [6.398, 7.084, 9.158], [1.093, 4.03, 14.336], [0.433, 1.428, 15.195], [6.266, 4.483, 11.847], [0.118, 4.422, 10.17], [8.858, 10.076, 10.226], [6.95, 3.062, 12.253], [1.156, 2.606, 11.919], [3.985, 4.706, 6.527], [4.966, 9.008, 13.628], [5.016, 1.308, 15.873], [5.349, 4.508, 5.602], [6.988, 3.467, 7.435], [8.908, 2.105, 10.812], [5.964, 6.68, 15.362], [10.188, 5.199, 8.84], [9.614, 4.097, 7.802], [9.446, 9.48, 12.787], [8.946, 6.193, 9.125], [3.477, 3.138, 6.766], [1.788, 5.311, 11.876], [4.702, 2.614, 8.848], [5.249, 5.377, 14.655], [10.114, 7.389, 14.579], [4.095, 3.014, 10.277], [4.295, 1.884, 7.463], [8.514, 2.648, 12.28], [2.595, 9.152, 6.418], [4.532, 5.652, 7.778], [8.241, 4.316, 5.469], [0.747, 9.041, 8.336], [2.602, 3.605, 10.023], [1.411, 6.875, 12.034], [8.059, 7.831, 11.115], [0.189, 6.941, 13.13], [8.18, 1.117, 6.431], [0.695, 7.567, 6.059], [9.844, 1.242, 8.44], [0.072, 10.287, 6.237], [0.232, 5.026, 5.588], [1.676, 10.204, 10.482], [2.716, 5.594, 6.002], [6.854, 4.629, 6.284], [5.634, 1.477, 6.651], [7.288, 1.22, 8.842], [8.911, 1.607, 13.517], [9.772, 1.103, 6.789], [8.363, 9.358, 11.597], [5.046, 8.304, 7.23], [3.22, 8.6, 8.96], [7.298, 5.351, 10.97], [7.687, 6.642, 10.075], [6.85, 6.189, 6.794], [1.716, 8.838, 9.632], [0.929, 5.877, 8.017], [10.278, 2.436, 5.991], [7.419, 7.022, 15.913], [7.044, 1.832, 7.346], [1.995, 7.962, 21.598], [3.089, 3.066, 23.518], [1.895, 10.021, 21.639], [1.84, 6.558, 25.104], [5.943, 4.813, 25.528], [4.038, 4.281, 19.367], [8.773, 9.989, 21.24], [0.693, 4.809, 25.531], [1.84, 3.061, 25.104], [0.059, 5.087, 18.528], [8.338, 3.06, 23.519], [4.442, 1.238, 21.916], [2.428, 10.456, 13.428], [9.752, 8.309, 24.0], [7.09, 3.061, 25.105], [8.581, 6.807, 19.334], [0.392, 2.173, 20.273], [0.696, 8.309, 25.525], [4.502, 8.313, 24.0], [5.617, 10.062, 23.715], [3.701, 4.839, 21.927], [3.458, 2.934, 21.096], [2.326, 6.272, 19.938], [0.695, 1.311, 25.527], [8.337, 6.564, 23.518], [8.428, 9.721, 19.125], [0.123, 1.553, 18.308], [7.05, 10.298, 17.119], [3.136, 4.814, 25.476], [3.646, 7.789, 20.181], [0.366, 6.557, 23.715], [6.416, 1.82, 16.779], [4.719, 8.409, 21.873], [5.856, 9.735, 19.103], [5.409, 10.16, 21.113], [9.684, 8.28, 21.93], [0.368, 3.061, 23.714], [3.086, 10.06, 23.517], [7.118, 0.784, 21.275], [9.753, 4.809, 24.001], [7.268, 8.458, 21.162], [3.37, 9.896, 20.376], [10.281, 10.03, 18.222], [5.243, 10.239, 16.269], [8.387, 1.314, 25.476], [1.839, 10.059, 25.102], [8.562, 6.503, 21.41], [1.845, 1.532, 21.619], [9.039, 3.002, 20.127], [9.753, 1.312, 24.001], [5.944, 1.311, 25.53], [7.088, 6.562, 25.103], [7.67, 2.804, 21.448], [3.137, 8.311, 25.475], [1.792, 5.859, 21.816], [3.137, 1.313, 25.47], [1.508, 4.006, 20.792], [8.384, 4.812, 25.473], [4.502, 4.812, 24.001], [6.779, 4.232, 18.496], [8.388, 8.312, 25.476], [8.337, 10.063, 23.519], [2.13, 4.549, 18.754], [5.616, 3.062, 23.716], [3.087, 6.562, 23.518], [5.945, 8.314, 25.527], [9.548, 1.331, 21.928], [0.364, 10.06, 23.715], [0.108, 8.841, 15.093], [4.505, 1.311, 23.999], [7.091, 10.061, 25.106], [5.616, 6.563, 23.713], [3.658, 5.478, 14.648], [9.04, 0.048, 16.718], [2.807, 8.19, 15.497], [8.106, 5.813, 16.788], [3.194, 8.861, 13.867], [1.968, 5.199, 15.598], [10.093, 3.091, 14.434], [2.365, 6.153, 17.3], [2.27, 0.986, 11.796], [7.242, 8.188, 17.096], [3.593, 1.855, 16.29], [7.247, 4.975, 21.273], [6.166, 10.331, 13.708], [8.995, 3.396, 15.853], [5.46, 6.719, 19.652], [1.62, 10.122, 17.285], [10.094, 5.336, 21.857], [9.525, 10.448, 14.604], [7.489, 10.059, 14.963], [2.297, 2.424, 19.182], [3.452, 8.328, 18.298], [0.164, 6.335, 15.75], [5.816, 5.314, 13.148], [8.471, 7.356, 14.728], [5.756, 4.104, 15.517], [2.155, 8.166, 17.165], [1.72, 1.649, 16.941], [1.754, 3.67, 16.925], [0.261, 7.987, 17.97], [5.775, 4.72, 19.852], [0.257, 10.295, 20.306], [9.764, 6.376, 17.796], [6.958, 8.033, 19.193], [5.69, 3.084, 20.787], [7.28, 3.745, 16.676], [5.354, 1.39, 14.277]]}, "structure_after_r2SCAN": {"cell_angstrom": [10.5, 10.5, 31.0], "elements": "Si O Si O Si O Si Si O O O Si O Si O O O Si O O O O Si O Si O O O O Si O O O O O O Si Si Si Si Si O O O O O Si O O O O O O O O O Si O O O Si Si O O O Si O Si O O Si Si O O Hf Hf O O Hf O Hf O O O O Hf Hf O Hf O Hf O O Hf O O O O O Hf O Hf O O O O Hf O O O O Hf O O Hf O O Hf Hf O O Hf O Hf Hf O Hf O O O Hf O O O Hf O O O O O O Hf Hf O O O O O Ti Sn Ti O Sn O O O Ti O O O O Sn O O O O O O O Ti Sn O O Ti O Ti Sn O Sn O", "tags": "010100001111110111111101100110010010111010000111100000100001010011010010121221122121122112221112211121211111221211112211122212121221221222121222111111111111111111111111111111111111", "positions_angstrom": [[3.743, 9.258, 7.567], [4.941, 4.126, 10.991], [0.996, 9.025, 6.725], [4.002, 1.651, 11.219], [5.669, 6.847, 7.733], [3.729, 0.395, 7.78], [1.188, 6.043, 6.406], [9.689, 3.949, 6.175], [7.13, 10.159, 12.06], [2.78, 7.645, 12.489], [9.379, 3.861, 12.817], [8.724, 0.996, 9.571], [1.173, 7.547, 10.495], [1.408, 3.948, 11.014], [6.398, 7.084, 9.158], [1.178, 4.081, 14.172], [0.593, 1.416, 15.027], [6.304, 4.424, 11.781], [0.124, 4.416, 10.169], [8.862, 9.993, 10.119], [6.981, 3.0, 12.176], [1.155, 2.586, 11.92], [3.985, 4.706, 6.527], [5.07, 8.972, 13.5], [5.191, 1.323, 15.747], [5.349, 4.508, 5.602], [6.988, 3.467, 7.435], [8.963, 2.012, 10.804], [6.082, 6.672, 15.281], [10.188, 5.199, 8.84], [9.614, 4.097, 7.802], [9.569, 9.463, 12.663], [8.946, 6.193, 9.125], [3.477, 3.138, 6.766], [1.889, 5.282, 11.791], [4.702, 2.614, 8.848], [5.386, 5.36, 14.574], [10.231, 7.369, 14.469], [4.093, 2.973, 10.275], [4.295, 1.884, 7.463], [8.544, 2.604, 12.235], [2.595, 9.152, 6.418], [4.532, 5.652, 7.778], [8.241, 4.316, 5.469], [0.747, 9.041, 8.336], [2.588, 3.515, 9.993], [1.501, 6.841, 11.926], [8.064, 7.776, 11.13], [0.305, 6.906, 13.038], [8.18, 1.117, 6.431], [0.695, 7.567, 6.059], [9.844, 1.242, 8.44], [0.072, 10.287, 6.237], [0.232, 5.026, 5.588], [1.65, 10.163, 10.504], [2.716, 5.594, 6.002], [6.854, 4.629, 6.284], [5.634, 1.477, 6.651], [7.288, 1.22, 8.842], [8.98, 1.592, 13.48], [9.772, 1.103, 6.789], [8.433, 9.309, 11.522], [5.046, 8.304, 7.23], [3.22, 8.6, 8.96], [7.299, 5.274, 10.86], [7.684, 6.617, 10.055], [6.85, 6.189, 6.794], [1.716, 8.822, 9.614], [0.929, 5.877, 8.017], [10.278, 2.436, 5.991], [7.559, 6.989, 15.788], [7.044, 1.832, 7.346], [2.296, 7.942, 21.406], [3.397, 3.047, 23.31], [2.158, 9.991, 21.437], [2.148, 6.538, 24.897], [6.252, 4.793, 25.32], [4.303, 4.239, 19.172], [9.066, 9.96, 21.055], [1.002, 4.789, 25.323], [2.149, 3.041, 24.896], [0.299, 5.064, 18.375], [8.647, 3.04, 23.311], [4.723, 1.223, 21.718], [2.524, 10.45, 13.397], [10.06, 8.289, 23.792], [7.399, 3.041, 24.897], [8.827, 6.774, 19.148], [0.66, 2.15, 20.072], [1.004, 8.289, 25.317], [4.811, 8.293, 23.792], [5.926, 10.042, 23.507], [4.016, 4.823, 21.711], [3.729, 2.908, 20.888], [2.618, 6.254, 19.743], [1.004, 1.291, 25.32], [8.646, 6.544, 23.31], [8.683, 9.662, 18.983], [0.336, 1.512, 18.125], [7.206, 10.272, 16.943], [3.445, 4.794, 25.269], [3.931, 7.776, 19.959], [0.674, 6.537, 23.507], [6.593, 1.812, 16.644], [5.01, 8.39, 21.671], [6.099, 9.693, 18.934], [5.679, 10.151, 20.936], [9.995, 8.255, 21.73], [0.676, 3.041, 23.506], [3.395, 10.04, 23.309], [7.407, 0.758, 21.076], [10.061, 4.789, 23.794], [7.572, 8.408, 21.006], [3.644, 9.874, 20.189], [10.484, 9.989, 18.027], [5.394, 10.24, 16.103], [8.696, 1.294, 25.268], [2.147, 10.039, 24.894], [8.851, 6.468, 21.207], [2.132, 1.504, 21.406], [9.306, 2.984, 19.938], [10.061, 1.292, 23.793], [6.253, 1.291, 25.322], [7.397, 6.542, 24.896], [7.95, 2.78, 21.256], [3.446, 8.291, 25.267], [2.094, 5.837, 21.616], [3.445, 1.293, 25.262], [1.805, 3.986, 20.595], [8.693, 4.792, 25.265], [4.811, 4.792, 23.793], [7.045, 4.194, 18.379], [8.696, 8.292, 25.269], [8.645, 10.043, 23.311], [2.389, 4.538, 18.55], [5.925, 3.042, 23.508], [3.396, 6.542, 23.31], [6.254, 8.294, 25.319], [9.851, 1.309, 21.727], [0.672, 10.04, 23.507], [0.223, 8.82, 14.981], [4.813, 1.291, 23.791], [7.399, 10.042, 24.898], [5.925, 6.543, 23.505], [3.797, 5.428, 14.503], [9.201, 0.041, 16.564], [2.917, 8.069, 15.304], [8.265, 5.778, 16.64], [3.3, 8.834, 13.715], [2.102, 5.2, 15.431], [10.22, 3.078, 14.305], [2.566, 6.121, 17.13], [2.274, 0.968, 11.768], [7.43, 8.164, 16.958], [3.77, 1.859, 16.176], [7.532, 4.94, 21.114], [6.258, 10.304, 13.627], [9.198, 3.364, 15.786], [5.725, 6.703, 19.463], [1.818, 10.091, 17.073], [10.395, 5.319, 21.654], [9.654, 10.427, 14.472], [7.62, 9.992, 14.847], [2.519, 2.408, 18.951], [3.684, 8.316, 18.086], [0.298, 6.327, 15.644], [5.989, 5.293, 13.091], [8.594, 7.323, 14.594], [5.886, 4.098, 15.461], [2.346, 8.151, 16.997], [1.892, 1.638, 16.754], [1.933, 3.656, 16.733], [0.487, 7.957, 17.831], [6.022, 4.693, 19.708], [0.527, 10.267, 20.099], [9.994, 6.33, 17.614], [7.224, 8.01, 19.041], [5.963, 3.051, 20.61], [7.461, 3.734, 16.536], [5.516, 1.413, 14.154]]}, "run_times": ["melt and quench of 2 cells with the learned potential PET-MAD, 64 runs (180 atoms): 2,502 to 6,397 s each on 4 vCPUs (AMD EPYC, Intel Xeon).", "r²SCAN relaxation, 127 runs (180 atoms): 124 to 801 s each on 16 vCPUs (AMD EPYC, Intel Xeon).", "HSE06 single point, 4 runs (180 atoms): 538 to 1,555 s each on 16 vCPUs (AMD EPYC, Intel Xeon)."]}